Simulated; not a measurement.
{"material": "an amorphous solid of 58.1% CaO, 27.1% Al₂O₃, 7.9% SiO₂, 6.9% MgO by moles", "nominal_atomic_percent": {"Al": 18.74, "Ca": 20.09, "Mg": 2.39, "O": 56.05, "Si": 2.73}, "how_its_cells_were_made": "The learned potential PET-MAD-S 1.6 cooled 6 melts of about 99 atoms (starting temperature 3300 to 3800 K) at 72 to 84 K/ps, with its pressure corrected to DFT's, to 45% of their starting temperature, and then to 300 K in a few ps. VASP, in r²SCAN+rVV10 without spin, then relaxed each glass's atoms and volume at 0 K. Springs kept the hot anions from pairing. So fast a quench leaves more disorder than a real glass has, and the composition may really crystallise or unmix.", "cell": "Number 4 of 6. One cell's values scatter about the glass's.", "atoms_in_the_cell": {"Al": 18, "Ca": 20, "Mg": 2, "O": 55, "Si": 3}, "structure": {"method": "A learned potential's quench, last relaxed in r²SCAN+rVV10 by our DFT code.", "cubic_cell_side_angstrom": 10.901, "positions_angstrom": {"Al": [[9.29, 8.32, 1.95], [1.93, 3.79, 1.13], [5.91, 5.76, 7.49], [2.05, 3.21, 9.12], [10.88, 7.11, 6.94], [10.51, 4.3, 5.43], [6.54, 3.12, 8.79], [3.9, 10.89, 4.64], [6.64, 1.98, 0.79], [8.93, 3.62, 10.4], [6.36, 6.85, 2.73], [1.28, 8.71, 1.49], [3.73, 8.08, 3.45], [8.76, 9.5, 6.21], [4.88, 4.31, 2.05], [2.26, 9.47, 9.71], [1.72, 2.43, 4.19], [4.79, 5.42, 4.68]], "Ca": [[9.72, 3.91, 2.23], [4.73, 2.61, 6.11], [7.6, 6.7, 0.07], [2.38, 5.09, 6.86], [1.27, 5.98, 3.24], [4.78, 9.66, 1.13], [10.3, 9.39, 9.28], [6.16, 10.52, 6.67], [7.49, 10.38, 9.99], [7.02, 10.18, 3.48], [1.83, 0.93, 6.94], [4.1, 5.85, 10.38], [2.31, 0.82, 1.27], [8.3, 6.7, 5.08], [0.43, 6.25, 10.32], [4.34, 0.95, 9.02], [9.74, 0.33, 1.5], [8.72, 1.57, 7.51], [0.26, 9.57, 4.16], [3.05, 8.66, 6.84]], "Mg": [[4.77, 1.86, 3.27], [9.04, 5.46, 8.23]], "O": [[9.66, 2.77, 5.72], [3.12, 2.62, 7.85], [1.52, 9.93, 8.17], [2.07, 4.97, 9.15], [9.2, 0.22, 5.49], [10.02, 8.29, 5.89], [2.85, 8.11, 1.94], [7.93, 3.18, 0.86], [5.73, 7.84, 10.44], [5.57, 9.88, 8.81], [6.97, 0.29, 1.22], [6.33, 6.08, 4.27], [10.43, 5.35, 6.8], [8.4, 10.07, 7.81], [8.03, 7.15, 2.3], [9.17, 9.68, 3.01], [0.9, 10.26, 2.18], [3.1, 9.27, 4.61], [3.37, 4.78, 1.32], [9.47, 1.82, 3.23], [7.57, 5.87, 7.07], [5.72, 4.71, 8.95], [5.42, 8.34, 2.89], [10.4, 2.78, 0.04], [10.0, 5.2, 4.05], [3.44, 8.19, 9.21], [0.6, 0.32, 10.63], [5.29, 7.4, 7.77], [0.6, 1.12, 4.8], [8.95, 8.81, 0.26], [5.3, 2.68, 1.62], [8.3, 3.45, 8.77], [1.62, 7.09, 6.42], [0.67, 4.98, 1.32], [5.64, 0.7, 4.69], [9.21, 5.34, 10.29], [7.33, 8.99, 5.39], [4.71, 5.01, 6.38], [3.89, 10.84, 6.57], [4.0, 0.12, 2.75], [6.38, 1.98, 7.43], [1.66, 2.69, 2.5], [3.16, 1.67, 4.74], [1.32, 3.88, 5.12], [1.14, 8.48, 10.66], [3.36, 10.54, 10.55], [10.23, 7.26, 8.54], [6.16, 1.9, 10.0], [0.56, 2.21, 8.6], [3.51, 6.48, 4.15], [4.69, 3.89, 3.8], [0.04, 7.71, 2.3], [9.29, 0.87, 9.62], [5.85, 5.69, 1.49], [2.37, 2.68, 10.73]], "Si": [[9.88, 1.48, 4.73], [10.75, 1.53, 9.93], [5.07, 8.37, 9.06]]}}, "density": {"method": "The volume that VASP's r²SCAN+rVV10 gave after the learned potential's quench.", "known_error": "It was 4% from the measured density (root mean square) in 45 oxide glasses and dense films.", "g_per_cm3": 2.95}, "thermal_conductivity": {"method": "Calculated by the harmonic theory of Allen and Feldman, in r²SCAN+rVV10 without spin, by our plane-wave PAW DFT code. That relaxed the cell's atoms again at its volume, to 0.003 eV/Å, and found its force constants by perturbation theory, at 500 eV and Γ. They were interpolated to 4×4×4 wavevectors, with the long-ranged forces of the Born charges. A mode's diffusivity sums its couplings to the others by the heat flux, and we gave that sum's delta function a Gaussian's standard deviation of 1.2 meV, which is four spacings of the lower half of the modes. The modes have Bose–Einstein statistics, and the structure is frozen at every temperature. Anharmonicity, the long free paths of sound waves, any electrons' heat and a film's interfaces are left out.", "known_error": "It usually reads low, and it failed its check on films. For about 55 bulk oxide glasses at room temperature, it gave a median 0.8 of the measured value, and 0.65 to 1.1 for eight in ten. About a quarter of those were measured as diffusivities, which we multiplied by our own heat capacities. For 19 oxide and nitride films the median was 0.8 too, but that range was 0.5 to 1.6, and it predicted the changes between one laboratory's films no better than assuming none. In–Zn and In–Ga–Zn oxides read 0.45 to 0.75, and no oxide of Hf or Zr could be checked. Other temperatures are nearly unchecked, and the cold values can be much lower still, as Si₃N₄'s was at 100 K.", "at_300_k_w_per_m_k": 1.02, "along_x_y_and_z_at_300_k_w_per_m_k": [1.0, 1.02, 1.02], "by_temperature_w_per_m_k": {"100 K": 0.531, "150 K": 0.735, "200 K": 0.867, "250 K": 0.955, "300 K": 1.02, "400 K": 1.09, "500 K": 1.13, "600 K": 1.16}}, "dielectric_response": {"method": "Perturbation theory in r²SCAN+rVV10 by our DFT code, on a shifted 2×2×2 mesh, with the ions' part from the harmonic modes at Γ. One soft mode can dominate that part in a cell.", "known_error": "These weren't themselves checked against measurements. In 356 oxide cells both constants were a median 2% above those of a method in VASP, whose static constant erred by about 25% against measured oxides. That one was 1.6 to 1.8 times too high for five of nine films with much La or Zr, and only 0.4 to 0.6 of the four highest measured constants, those of Nb₂O₅, SrTa₂O₆, LaLuO₃ and a bismuth borate.", "electronic_dielectric_constant": 2.88, "static_dielectric_constant": 10.8, "mean_born_charges_e": {"Al": 2.5, "Ca": 2.32, "Mg": 1.93, "O": -1.89, "Si": 2.92}}, "run_times": ["r²SCAN+rVV10 relaxation, perturbation theory with a field and Allen–Feldman sums in our DFT code (98 atoms): 441 s on 16 vCPUs (AMD EPYC)."]}